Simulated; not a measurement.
{"formula": "ScTe2", "space_group": "Immm", "property": "optical response and colour of a metal", "method": {"name": "r²SCAN+rVV10", "program": "dft", "known_error": "In our tests on 21 metals, its reflectance near 633 nm missed the measured one by 4 percentage points in the median, but by 19 to 28 in copper, TiN and AuAl₂, and in an earlier test by 38 in VN."}, "notes": ["The spectrum is that of independent particles, without local fields or spin–orbit coupling. The free electrons' damping isn't calculated, but taken as 0.1 eV. The transitions between bands are smeared by 0.1 eV, and their lifetimes, which would smooth peaks and dips, are left out.", "A reflectance is a flat surface's at normal incidence, and the colour is that of its mirror reflection in daylight. They and ε are means over polarisations. The film is free-standing and has that mean ε, and the sunlight is AM1.5G. The sphere is far smaller than the wavelength, and a value for a range is a mean over photon energy. The dip is the lowest clear local minimum from 390 to 750 nm, and its place is only rough.", "The lowest plasmon is taken as the first energy at which ε₁ rises through zero with an ε₂ under 2, or under 5 if that zero is sharp. The strongest peak of energy loss can lie far higher. Over 8 eV ε₁ often grazes zero, so the plasmon can be many eV wide, and another zero could have counted. Its energy hasn't been tested against measurement."], "structure": {"cell": {"a": 3.978, "b": 5.927, "c": 13.742}, "sites": [["Sc", "4i", 0, 0, 0.3651], ["Te", "4g", 0, 0.2518, 0], ["Te", "4j", 0.5, 0, 0.2134]], "relaxed_in": "r²SCAN+rVV10", "starting_structure": "a calculated one from the Alexandria database"}, "values": {"unscreened_plasma_energy_of_free_electrons_eV": 4.01, "least_unscreened_plasma_energy_over_polarisations_eV": 1.03, "polarisation_of_plasmon_and_onset": "along b", "lowest_plasmon_eV": 16.67, "interband_onset_eV": null, "reflectance_percent": {"450 nm": 42, "550 nm": 37, "633 nm": 35, "650 nm": 36}, "permittivity_at_633_nm": {"ε1": 9.2, "ε2": 5.5}, "dip_in_reflectance": {"wavelength_nm": 610, "reflectance_percent": 35}, "interband_ε2": {"0.5 eV": 14, "0.75 eV": 12, "1 eV": 11, "1.25 eV": 9.6, "1.5 eV": 6.7, "2 eV": 5.6, "3 eV": 18, "5 eV": 6.3}, "colour_CIELAB": {"L*": 67, "a*": 1, "b*": -6, "C*": 6}, "sunlight_absorbed_by_an_opaque_piece_percent": 55, "daylight_through_a_10_nm_film_percent": 40, "width_of_hyperbolic_range_eV": 1.37, "absorption_of_a_small_sphere_in_water_um2_per_um3": {"400 to 700 nm": 11, "700 to 1350 nm": 5.6}, "mean_interband_ε2_from_800_to_2500_nm": 11}, "ground_state": {"method": "r²SCAN+rVV10", "program": "dft", "energy_above_hull_meV_per_atom": 56, "magnetic_order": "none"}, "notes_on_the_results": {"notes": ["The free electrons' plasma energy is 4.01 eV (2.5 along a, 6.4 along b and 1.0 along c). The plasmon is given for light polarised along b, where the crystal conducts best. That polarisation's ε₁ first rises through zero at 1.99 eV, but with an ε₂ of 5.5 that is too damped to count as a plasmon. The lowest zero that is sharp, or has little loss, is the plasmon at 16.67 eV.", "Up to 8 eV, the mean ε₂ of the transitions between bands has a local peak of 19 at 3.1 eV. For light polarised along b, the ε₂ of the transitions between bands is already over 1 at 0.3 eV, the lowest energy that is looked at, so no onset is given. A clear window, in which it stays under 1 just above the plasmon, is looked for only where the plasmon lies under 5 eV.", "At 633 nm, by axis, ε is 14 + 4.3i along a, −0.55 + 5.5i along b and 14 + 6.6i along c. Depending on the polarisation, it reflects 35% along a, 35% along b and 37% along c, a contrast of 2 points.", "Between 0.5 and 5 eV, a small sphere of it in water absorbs with its most prominent peak at 1.82 eV, where its cross-section for each volume is 15 μm² per μm³ and ε is −3.5 + 5.3i for the polarisation that absorbs most. By 5 eV that cross-section has risen further, to 83. The sphere's plasmon needs ε₁ near −3.5 and a small ε₂.", "From 0.38 eV to 1.75 eV the crystal is hyperbolic: ε₁ is negative for one polarisation and positive for another, and in both larger in size than ε₂. The loss matters least at 0.47 eV, where ε is −13 + 18i along a, −153 + 64i along b and 10 + 4.2i along c. Its lower end is set by the positive ε₁, and just beyond it ε is 6.8 + 7.4i along c. Its upper end is set by the negative ε₁, and just beyond it ε is −5.1 + 5.3i along b."]}, "run_times": {"this_property": ["r²SCAN+rVV10 single point with independent-particle optics (6 atoms, 432 k-points, 55 empty bands): 18 min on 4 vCPUs (AMD EPYC)."]}}